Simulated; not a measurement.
{"step": "Rh(CH2CHCHCH2)(Cp)* → Rh(Cp)* + CH2CHCHCH2*", "covered_by": "H*, 20 in the cell, or 11.2 a nm²", "abbreviations": {"Cp": "cyclopentadienyl, C5H5"}, "face": "Rh(211)", "about": "Part of a network of reactions for the thermal atomic layer deposition of Rh on itself. The slab was cut from the crystal at rev-vdW-DF2's lattice (a = 3.811 Å), and is 8.4 Å thick, with its lowest 50% of atoms held. It has (111) terraces three atoms wide, between (100) steps. In rev-vdW-DF2's tests of this slab with Cl, CO and an adatom, a finer k-mesh than the energies' moved an energy of adsorption by up to 0.02 eV (1.3%), a wider cell (where the site was the same) by 0.006 eV (0.4%), and more held layers by 0.03 eV (1.7%), where the percentages are of those energies' mean size. The clean slab has no moment in rev-vdW-DF2, but r²SCAN+rVV10 has a magnetic state that is 2 meV an atom lower, which isn't used.", "method": "Plane-wave PAW DFT in our DFT code. rev-vdW-DF2 made the structures and vibrations, from starts that learned potentials proposed, and r²SCAN+rVV10, optB88-vdW and RPBE are single points on those structures. optB88-vdW is close kin to rev-vdW-DF2, so their agreement shows little. RPBE has no dispersion, so it binds large fragments too weakly, to the slab and to each other. A star marks what is adsorbed. Energies are electronic, with no zero-point energy unless they say so. PET-MAD ran with D3 dispersion. The slab is Rh120, with its lowest 60 atoms held, in a cell of 1.78 nm² by 25 Å, with a dipole correction. Its k-mesh is 2×2 shifted for structures and 2×2 shifted for energies, which are extrapolated from a Gaussian smearing of 0.2 eV. Each energy had a search for lower electronic states. rev-vdW-DF2's also tested for a magnet, and the other methods have spin only where it found one. In a bond or a structure the slab's atoms are marked (s) and the layer's (l), and z is from the slab's highest atom under the layer alone. Atoms count as bonded within 1.22 times the sum of their covalent radii plus 0.1 Å, and hollows of different stacking aren't told apart. Wavenumbers are with the slab held still, so by the reduced mass the stretch of a bond to one of its atoms is too low, by up to about half where that atom is much the lighter. The layer is held still too, so the stretch of a heavy atom's bond to one of its light atoms can be several times too low. The layer's copies are spectators, and whatever the equation names is added to them. Every structure has that same count, which stay whole on the slab but are arranged anew, and its energy is taken against the layer alone, as its own search arranged it, which needn't be the lowest way. What is added can squeeze the spectators into the rest of a small cell, which can cost more than on a wide face at this coverage. Only a metal atom that is added, bare or in a complex, may bond to spectators, and not if one of its ligands is their like. Any other bond to one counts as another species, and so as another step. Whether such a layer would form, or last at a process's temperature, isn't tested here. Each reactant and product is at its lowest found, in a cell of its own with the whole layer. But Rh(CH2CHCHCH2)(Cp)* was sought by landing the free molecule, so a lower form may lie behind a barrier. A path may pass through such a form, and the values still count from the given one.", "the_layer_alone_in_rev-vdW-DF2": {"copies_by_their_bonds": {"H to 2 Rh": 10, "H to 3 Rh": 10}}, "search": "The learned potential PET-MAD began 32 scans, tried tops in 128 further arrangements of the spectators, and refined the lowest. DFT tried 3 of its lowest paths, and a lower one may exist. Moves between sites, of the spectators too, are taken to be faster than the step.", "known_errors": ["Against 15 barriers of small molecules on Ru, Rh, Ir and NiAl, derived from measurements (three are those of functionals that match molecular beams, one of them RPBE), the mean absolute error was 0.41 eV (46% of the mean size) in rev-vdW-DF2, 0.50 (55%) in r²SCAN+rVV10, 0.35 (39%) in optB88-vdW and 0.16 (18%) in RPBE. On average rev-vdW-DF2 put the 7 from the gas 0.56 eV (77%) too low, the 5 splittings on the surface 0.29 eV (31%) too low and the 3 recombinations 0.28 eV (22%) too high. In rev-vdW-DF2, 29 differences between them of over 0.2 eV (0.87 on average) were 58% off, and 86% had the right sign. So rev-vdW-DF2 missed our pass mark (0.2 eV and 25%, with differences under 50% off and 85% right in sign). RPBE met it. Trends between faces are barely tested. No measured case had a halogen, a precursor or a large ligand, or was on Mo or a silicide.", "In all 26 whole reactions that were checked against tabulated enthalpies (of metal halides, carbonyls and RuO₄), all four methods put the way from the gaseous precursor to the film too far uphill, by a mean 1.6 to 1.9 eV a molecule (47% to 57% of the mean size). Their spread doesn't show this error, and how it's shared among the steps is unknown.", "That check is of clean faces. Among spectators only two values were checked, water's binding among O on Ru and CO's barrier to burning among O on Rh (with 0.44 of a layer, against the measured 0.5), and the mean absolute error was 0.18 eV (20% of the mean size) in rev-vdW-DF2, 0.33 (37%) in r²SCAN+rVV10, 0.18 (21%) in optB88-vdW and 0.27 (30%) in RPBE. These are too few for a pass.", "A lower arrangement may exist. A fragment that is no step's reactant has seldom had such a start.", "Of 161 random states and tops on covered faces, a search twice as long from another seed found one lower by over 0.1 eV for 29 (18%), by 1.12 eV at most, and only a higher one for 25. It found one for 1 of the 2 that had none.", "In 14 random cases with no spin in the narrower cells, VASP's r²SCAN+rVV10 gave the saddles' heights over their two ends within 0.008 eV of this program's on average (1.0% of their mean size), and 0.04 eV at worst."], "outcome": "The top is a saddle that was converged on DFT's forces, with a negative curvature along its mode. DFT relaxations from its two sides gave the structures before and after it. Those could stop at 0.05 eV/Å, so either may be a shelf and no true minimum.", "top_above_the_reactants_eV": {"covered": {"rev-vdW-DF2": 0.1, "r²SCAN+rVV10": 0.06, "optB88-vdW": 0.08, "RPBE": 0.1, "range": "0.04 eV, of values near zero (0.04 eV without RPBE)"}, "clean": {"rev-vdW-DF2": 0.08, "r²SCAN+rVV10": 0.08, "optB88-vdW": 0.09, "RPBE": 0.06}}, "top_above_the_free_molecule_eV": {"covered": {"rev-vdW-DF2": -2.74, "r²SCAN+rVV10": -3.4, "optB88-vdW": -2.59, "RPBE": 0.06, "range": "3.46 eV, 157% of their mean size (0.81 eV without RPBE)", "signs": "differ, but only by RPBE's"}, "clean": {"rev-vdW-DF2": -3.77, "r²SCAN+rVV10": -4.3, "optB88-vdW": -3.7, "RPBE": -1.2}}, "rise_of_the_top_from_the_clean_face_eV": {"rev-vdW-DF2": 1.03, "r²SCAN+rVV10": 0.89, "optB88-vdW": 1.11, "RPBE": 1.25, "range": "0.36 eV, 34% of their mean size (0.22 eV without RPBE)", "signs": "agree"}, "entrance": "PET-MAD pressed the molecule through the layer onto the slab and lifted it off in several ways, and DFT relaxed only the highest point of the lowest one or two, with the height of its centre held and springs that keep its bonds from stretching far, which can raise it. A point whose layer then moved by over 0.8 Å is passed over, so the easiest way in may be lower. It lay 3.1 Å from the slab, and at -0.55 eV against the free molecule in rev-vdW-DF2. So no clear barrier over the gas was seen, but the potential may hide one further in.", "rates": {"about": "By transition-state theory, at kT/h over the highest in free energy of the top and the two sides, with no tunnelling, diffusion or count of equivalent paths. Where two fragments meet, a constant is per site, and is to be multiplied by both coverages. The adsorbate's atoms vibrate harmonically on a rigid slab, with imaginary modes and those under 50 cm⁻¹ raised to that, which understates the entropy of what is loosely bound. They leave out the layer's own vibrations and the entropy of its arrangements. The products apart have no energy here, so no rise to them is counted.", "°C": [200, 300, 400], "forward": {"rev-vdW-DF2_zero_point_change_to_the_top_eV": -0.07, "rev-vdW-DF2_prefactor_over_the_top_at_300_°C_per_s": "1.4e+13", "log10_rate_constant_per_s": {"rev-vdW-DF2": [12.7, 12.8, 12.9], "r²SCAN+rVV10": [13.0, 13.1, 13.1], "optB88-vdW": [13.0, 13.1, 13.1], "RPBE": [12.7, 12.9, 13.0], "range": [0.3, 0.3, 0.2], "range_without_RPBE": [0.3, 0.3, 0.2]}}, "from_the_gas": {"about": "Of an ideal gas that is trapped at every collision, and then either leaves or takes this step, on 15 sites a nm². It assumes a free way to where the path begins, which may be a ready hole in the layer, so the real chance may be orders of magnitude lower.", "collisions_per_site_and_s_at_10_Pa": [5400.0, 4900.0, 4500.0], "log10_chance_per_collision_if_the_way_in_is_free": {"rev-vdW-DF2": [0.0, 0.0, 0.0], "r²SCAN+rVV10": [0.0, 0.0, 0.0], "optB88-vdW": [0.0, 0.0, 0.0], "RPBE": [-5.3, -5.3, -5.2], "range": [5.3, 5.3, 5.2], "range_without_RPBE": [0.0, 0.0, 0.0]}}}, "in_rev-vdW-DF2": {"apart": {"Rh(CH2CHCHCH2)(Cp)*": "Rh to 5 Rh; C to 1 Rh (×5)"}, "along_the_path": {"before": {"eV_against_the_top_on_the_structures_mesh": -0.13, "parting_Rh1–C9_Å": 2.15, "bonded": "Rh to 5 Rh; C to 2 Rh (×2); H to 1 Rh; C to 1 Rh (×3)"}, "top": {"eV_against_the_top_on_the_structures_mesh": 0.0, "parting_Rh1–C9_Å": 2.31, "bonded": "Rh to 5 Rh; C to 2 Rh (×2); H to 1 Rh; C to 1 Rh (×3)"}, "after": {"eV_against_the_top_on_the_structures_mesh": -0.4, "parting_Rh1–C9_Å": 3.04, "bonded": "Rh to 5 Rh; C to 2 Rh (×2); H to 1 Rh; C to 1 Rh (×4)"}}, "at_the_top": {"bonds_to_the_slab_Å": {"Rh1–Rh(s)": [2.57, 2.62, 2.64, 2.67, 2.71], "C2–Rh(s)": [2.17, 2.41], "H4–Rh(s)": [1.97], "C5–Rh(s)": [2.21], "C7–Rh(s)": [2.17], "C12–Rh(s)": [2.15], "C14–Rh(s)": [2.36, 2.43]}, "own_bonds_Å": {"C2–C5": 1.43, "C5–C7": 1.47, "Rh1–C9": 2.31, "C7–C9": 1.45, "C12–C14": 1.46, "C14–C16": 1.43, "Rh1–C18": 2.3, "C16–C18": 1.41, "Rh1–C20": 2.19, "C12–C20": 1.46, "C18–C20": 1.45}, "bader_charge_e": -0.07, "bader_charges_e": {"Rh1": 0.21, "C2": -0.17, "C5": -0.06, "C7": -0.07, "C9": -0.14, "C12": -0.08, "C14": -0.15, "C16": -0.01, "C18": -0.09, "C20": -0.1}, "work_function_eV": {"the_layer_alone": 5.7, "with_it": 4.65}, "wavenumbers_cm-1": "226i 71 92 116 120 130 140 154 170 186 196 282 300 314 333 367 439 473 547 555 580 704 724 729 772 786 802 814 825 850 859 861 914 944 965 991 998 1008 1035 1056 1077 1138 1196 1214 1276 1297 1326 1347 1361 1375 1384 1417 2617 2863 2896 3016 3051 3068 3075 3086 3098 3108 3127", "to_the_nearest_spectators_Å": ["H4–H(l) 2.18", "H15–H(l) 2.25", "H8–H(l) 2.48"], "structure_Å": "Rh1 0.00 0.00 0.76; C2 3.66 3.51 1.87; H3 4.43 4.01 2.47; H4 3.79 2.39 1.93; C5 2.33 4.01 1.83; H6 2.11 4.97 2.31; C7 1.15 3.20 1.47; H8 0.21 3.76 1.50; C9 1.02 1.80 1.79; H10 0.04 1.60 2.27; H11 1.88 1.31 2.26; C12 -1.73 -1.87 2.24; H13 -2.74 -1.91 2.65; C14 -0.95 -3.06 1.92; H15 -1.34 -4.08 2.12; C16 0.44 -2.73 2.08; H17 1.26 -3.41 1.91; C18 0.55 -1.39 2.51; H19 1.47 -0.95 2.90; C20 -0.78 -0.83 2.63; H21 -1.06 -0.01 3.29; Rh(s) -0.27 1.19 -1.50; Rh(s) 0.28 -1.45 -1.46; Rh(s) 2.12 0.30 -0.74; Rh(s) -2.40 0.79 0.00; Rh(s) -1.85 -1.86 0.09; Rh(s) 4.04 2.03 0.01; Rh(s) 3.46 4.65 0.04; Rh(s) 1.54 2.90 -0.65; Rh(s) -1.32 -4.56 0.04; H(l) 4.90 0.80 0.94; H(l) -0.50 -5.82 0.97; H(l) -0.69 5.20 -0.31"}}, "notes": ["Rh(CH2CHCHCH2)(Cp)* is bound differently on the clean face (Rh to 5 Rh; C to 2 Rh; C to 1 Rh (×4)), so the two faces' values are of unlike states."], "run_times": ["a search for a fragment's layers with the learned potential PET-MAD (162 atoms): 3,652 s on 16 vCPUs (AMD EPYC).", "anneals by molecular dynamics, and relaxations with a learned potential, and not DFT (140 atoms): 106 s on one shared H100.", "relaxations with a learned potential, and not DFT (140 atoms): 1 s on one shared H100.", "rev-vdW-DF2 relaxation of a slab in our DFT code, 4 runs (140 atoms): 114 to 231 s each on 16 vCPUs (AMD EPYC).", "rev-vdW-DF2 single point on a slab in our DFT code, with a search for lower electronic states, 4 runs (140 to 161 atoms): 67 to 1,032 s each on 16 vCPUs (AMD EPYC, Intel Xeon).", "a search for a fragment's poses with the learned potential PET-MAD (141 atoms): 1,648 s on 16 vCPUs (AMD EPYC).", "a search for a step's saddles with the learned potential PET-MAD, 2 runs (141 to 161 atoms): 5,012 to 5,346 s each on 16 vCPUs (Intel Xeon).", "a search for a fragment's poses among spectators with the learned potential PET-MAD (161 atoms): 1,698 s on 16 vCPUs (AMD EPYC).", "rev-vdW-DF2 search for a saddle and its ends in our DFT code, with the learned potential PET-MAD choosing the steps (161 atoms): 3,446 s on 16 vCPUs (AMD EPYC).", "r²SCAN+rVV10 single point on a slab in our DFT code, with a search for lower electronic states, 2 runs (140 to 161 atoms): 243 to 2,413 s each on 16 vCPUs (AMD EPYC, Intel Xeon).", "optB88-vdW single point on a slab in our DFT code, with a search for lower electronic states, 2 runs (140 to 161 atoms): 122 to 261 s each on 16 vCPUs (Intel Xeon).", "RPBE single point on a slab in our DFT code, with a search for lower electronic states, 2 runs (140 to 161 atoms): 112 to 123 s each on 16 vCPUs (AMD EPYC, Intel Xeon).", "rev-vdW-DF2 force constants of an adsorbate by finite differences in our DFT code, 4 runs (161 atoms): 1,359 to 4,242 s each on 16 vCPUs (AMD EPYC, Intel Xeon)."]}